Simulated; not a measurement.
{"formula": "MnMoTeO6", "space_group": "P2_12_12", "property": "band gap and magnetic moments under pressure", "method": {"name": "r²SCAN+U+rVV10 (U = 1.7 eV on Mn and 2.7 eV on Mo), from cells of slightly less and more volume with the shape and atoms relaxed, at 0 K", "program": "dft", "known_error": "In our tests of r²SCAN on nine mostly stiff crystals without moments, the gap's dE/d ln V was on average 1.0 eV from the measured one and its dE/dP 7 meV per GPa, though a soft crystal's error per GPa can be many times that, and those tests say nothing of a magnet's slopes."}, "notes": ["Its molecules, chains or layers are only weakly bound to one another, so the modulus, and any slope per GPa, is rough.", "The slopes leave out spin–orbit coupling, which can change them.", "The remaining notes are on the crystal's structure and ground state.", "In our tests on oxides, the gap in r²SCAN with a U missed measured ones by 0.5 eV on average, and was about as often too wide as too narrow.", "r²SCAN+U+rVV10 can choose the wrong magnetic order, or give one to a crystal that really has none."], "values": {"gap_slope_with_pressure_meV_per_GPa": -62.4, "gap_slope_with_log_volume_eV": 3.89, "least_direct_gap_slope_with_log_volume_eV": 3.74, "log_moment_slope_with_log_volume": 0.05, "hydrostatic_bulk_modulus_GPa": 62.4}, "structure": {"cell": {"a": 5.111, "b": 5.279, "c": 8.885}, "sites": [["Mn", "2a", 0, 0, 0.0222], ["Mo", "2b", 0, 0.5, 0.6864], ["Te", "2b", 0, 0.5, 0.2537], ["O", "4c", 0.1614, 0.2943, 0.5699], ["O", "4c", 0.2136, 0.6767, 0.1144], ["O", "4c", 0.2503, 0.1869, 0.2091]], "relaxed_in": "r²SCAN+U+rVV10 (U = 1.7 eV on Mn and 2.7 eV on Mo)", "starting_structure": "a calculated one from the Materials Project"}, "ground_state": {"method": "r²SCAN+U+rVV10", "program": "dft", "energy_above_hull_meV_per_atom": 22, "band_gap_eV": 2.38, "band_gap_with_spin_orbit_eV": 2.36, "magnetic_order": "antiferromagnetic"}, "notes_on_the_results": {"notes": ["With 2% less and more volume (steps of 0.02 in ln V), and the shape and atoms relaxed, in the same magnetic order, the pressure changes by +1.36 and −1.14 GPa, which is a bulk modulus of 62.4 GPa. Each 1% of volume changes a by 0.13%, b by 0.28% and c by 0.60%.", "The r²SCAN+U+rVV10 gap changes by −82 meV when squeezed and by +74 meV when stretched, so dE/d ln V is 3.89 eV and dE/dP is −62.4 meV per GPa.", "The least direct gap changes by −78 meV when squeezed and by +71 meV when stretched, so its dE/d ln V is 3.74 eV and its dE/dP is −59.9 meV per GPa.", "The integral of the spin density's size, which is 0.54 μB per atom, changes by −0.10% when squeezed and by +0.09% when stretched, so d ln m/d ln V is 0.05."]}, "run_times": {"this_property": ["r²SCAN+U+rVV10 relaxation in a fixed cell, 8 runs (18 atoms, 150 k-points, spin-polarised): from 55 s (4 steps) to 92 s (6 steps) on 16 vCPUs (AMD EPYC), summing to 9.5 min.", "r²SCAN+U+rVV10 single point with band energies, 3 runs (18 atoms, 150 k-points, bands at 51 k-points, spin-polarised): 27 to 31 s each on 16 vCPUs (AMD EPYC), summing to 85 s.", "Together these used 2.9 vCPU-hours."]}}